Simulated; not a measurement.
{"formula": "Cs3UF8", "space_group": "P6_3mc", "property": "Bader charges", "method": {"name": "r²SCAN+U (U = 1 eV on uranium), with Bader's analysis of the density", "program": "our DFT code", "known_error": "In our tests on over 100 crystals, our DFT code's and VASP's mean charges of an element differed by 0.01 e in the median, and by about 0.3 e at most, in perchlorates, where our DFT code's match a calculation with all the electrons."}, "notes": ["Sites are numbered by element in the order of the structure's list, and are given only where an element's atoms differ by 0.05 e or more.", "A Bader charge is not an oxidation state: in a salt it's usually smaller, and in an alloy it also counts how the atoms share the space.", "Our own script averages the atoms' charges, and gives any maximum of the density on a bond between two like atoms of a non-metal or metalloid to those atoms.", "The values leave out spin–orbit coupling.", "The remaining notes are on the crystal's structure and ground state.", "The ground state's moments on uranium are the spins alone, without the orbital moments that spin–orbit coupling brings. The real moments on uranium, and their order, may be quite different, or they may vanish.", "In our tests on UO₂, CeO₂ and CeF₃, the gap in r²SCAN+U was about 1 to 3 eV too narrow (against the measured gaps in Chen and Kaltsoyannis, J. Phys. Chem. C 126, 11426, 2022; Lukens et al., Chemical Science, 2023; and Itoh et al., Journal of Luminescence, 2009).", "With spin–orbit coupling a gap in r²SCAN+U is usually too narrow, so it needn't be nearer the real one than the gap without.", "r²SCAN+U can choose the wrong magnetic order, or give one to a crystal that really has none."], "caution": "The crystal's structure or ground state is in some doubt; see the notes after the results.", "values": {"mean_charges_e": {"Cs": 0.93, "U": 3.17, "F": -0.74}, "charges_of_unlike_sites_e": {"F1": -0.88, "F2": -0.76, "F3": -0.73, "F4": -0.71}, "mean_basin_volumes_Å3": {"Cs": 35.3, "U": 15.1, "F": 16.8}}, "structure": {"cell": {"a": 9.142, "c": 7.067}, "sites": [["Cs", "6c", 0.1557, 0.8443, 0], ["U", "2b", "1/3", "2/3", 0.503], ["F", "2a", 0, 0, 0.2409], ["F", "2b", "1/3", "2/3", 0.1889], ["F", "6c", 0.204, 0.796, 0.4143], ["F", "6c", 0.4389, 0.5611, 0.6879]], "relaxed_in": "r²SCAN+U (U = 1 eV on uranium)", "starting_structure": "a guess, made by putting other elements into another crystal's structure, and relaxing or resizing it with learned potentials"}, "ground_state": {"method": "r²SCAN+U", "program": "our DFT code", "energy_above_hull_meV_per_atom": 0, "magnetic_order": "ferromagnetic", "kind_of_order_is_decided_in_this_method": false}, "notes_on_the_results": {"notes": ["The remaining notes are on the crystal's structure and ground state.", "The magnetic order is undecided, since the lowest states are too close to rank with confidence."]}, "run_times": {"this_property": ["Our DFT code, r²SCAN+U single point with Bader charges (24 atoms, 96 k-points, spin-polarised): 1.7 min on 16 vCPUs (Intel Xeon)."]}}